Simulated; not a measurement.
{"formula": "Sc6Ge2SiSe3", "space_group": "C2/m", "property": "relaxed structure and formation energy", "method": {"name": "r²SCAN", "program": "dft", "known_error": "On compounds other than oxides and halides in our tests, it missed measured formation enthalpies by 0.06 eV per atom and volumes by 1.6% on average. Its competing phases and elements may have used any of our builds. Put on one zero, their energies agreed within 0.13 meV per atom in nine of ten, but about one magnetic run in fifty ended in another state."}, "notes": ["A learned potential took the relaxation's first steps, and DFT finished it. No distortion of lower symmetry was looked for, except any that an order of spins or orbitals brings, so the crystal may be unstable against one.", "The hull is built from a list of measured and predicted phases of these elements, in the same method. Most of those were relaxed by a learned potential and then loosely by DFT, which in a few left the potential's cell as it was.", "In our tests the cohesive energies of 22 transition metals missed by 0.4 eV per atom on average, and a compound carries its elements' errors in proportion.", "The states at the Fermi level are averaged over about 0.1 eV.", "A label such as Sc1 counts that element's sites, in the structure's order.", "Our list of phases has no other structure of this formula, so none was compared."], "values": {"formation_energy_eV_per_atom": -1.389, "energy_above_hull_meV_per_atom": 32, "cohesive_energy_eV_per_atom": 5.07, "band_gap_eV": 0.0, "states_at_fermi_level_per_eV_per_atom": 0.15, "unenhanced_sommerfeld_coefficient_mJ_per_K2_per_mol_of_atoms": 0.36, "density_g_per_cm3": 4.52, "volume_Å3_per_atom": 20.81, "magnetic_order": "none", "dimensions_of_bonding": 3, "is_polar": false, "nearest_neighbours_Å": {"Sc–Si": 2.69, "Sc–Ge": 2.7, "Sc–Se": 2.8}, "neighbours": {"Sc1": "1 Si at 2.69 Å, 2 Ge at 2.70 Å and 3 Se (2 at 2.80 and 1 at 2.81 Å)", "Sc2": "3 Ge at 2.70 Å and 3 Se at 2.80 Å", "Sc3": "2 Si at 2.70 Å, 1 Ge at 2.70 Å and 3 Se (1 at 2.80 and 2 at 2.81 Å)", "Ge": "6 Sc at 2.70 Å [octahedron]", "Si": "6 Sc (2 at 2.69 and 4 at 2.70 Å) [octahedron]", "Se1 and Se2": "6 Sc at 2.80 to 2.81 Å [SeSc₆ octahedron, angles 87 to 93°]"}, "shortest_distances_of_other_pairs_Å": {"Sc–Sc": 3.75, "Ge–Si": 3.86, "Ge–Ge": 3.87, "Si–Si": 3.87}, "lowest_mixture_of_other_formulas": [{"formula": "Sc3GeSe2", "space_group": "Immm", "share_of_atoms": 0.75, "formation_energy_eV_per_atom": -1.603, "structure_is_from": "OQMD"}, {"formula": "ScSi", "space_group": "Cmcm", "share_of_atoms": 0.167, "formation_energy_eV_per_atom": -0.87, "structure_is_from": "the Materials Project"}, {"formula": "ScGe", "space_group": "Cmcm", "share_of_atoms": 0.083, "formation_energy_eV_per_atom": -0.895, "structure_is_from": "the Materials Project"}], "energy_above_that_mixture_meV_per_atom": 32}, "structure": {"cell": {"a": 17.03, "b": 3.869, "c": 7.822, "beta": 104.34}, "sites": [["Sc", "4i", 0.1631, 0, 0.0901], ["Sc", "4i", 0.1695, 0, 0.5757], ["Sc", "4i", 0.4973, 0, 0.7586], ["Ge", "4i", 0.3335, 0, 0.667], ["Si", "2a", 0, 0, 0], ["Se", "2c", 0, 0, 0.5], ["Se", "4i", 0.3332, 0, 0.1667]], "relaxed_in": "r²SCAN", "before_relaxation": {"source": "a calculated one from the Alexandria database", "space_group": "C2/m", "cell": {"a": 17.047, "b": 3.873, "c": 7.832, "beta": 104.51}, "sites": [["Sc", "4i", 0.1632, 0, 0.0885], ["Sc", "4i", 0.1688, 0, 0.5769], ["Sc", "4i", 0.4979, 0, 0.7588], ["Ge", "4i", 0.3334, 0, 0.667], ["Si", "2a", 0, 0, 0], ["Se", "2c", 0, 0, 0.5], ["Se", "4i", 0.3331, 0, 0.1667]]}}, "notes_on_the_results": {"notes": ["Through its 3 Se, each Sc shares edges with 3 Sc, and corners with 9 Sc (Sc–Se–Sc 87 to 180°). That count leaves out Ge and Si.", "The formation energy is relative to hcp Sc (ferromagnetic in r²SCAN, unlike the real metal; the moments lower that metal by about 40 meV per Sc atom), diamond Ge, diamond Si and trigonal Se.", "No lower state came from starting with parallel spins."]}, "run_times": {"relaxation_and_ground_state": ["The learned potential PET-MAD, first guess at the structure, which DFT may not use (12 atoms): 13 s on 4 vCPUs (AMD EPYC).", "r²SCAN single point, 2 runs (12 atoms): 13 s (135 k-points, light settings) and 17 s (36 k-points, spin-polarised) on 4 vCPUs (AMD EPYC).", "r²SCAN single point, 3 runs (12 atoms): from 9 s (135 k-points, spin-polarised, light settings) to 12 s (405 k-points) on 16 vCPUs (AMD EPYC), summing to 31 s.", "r²SCAN relaxation (12 atoms, 160 k-points, 5 steps): 13 s on 16 vCPUs (AMD EPYC).", "r²SCAN single point with band energies (12 atoms, 200 k-points, bands at 282 k-points): 20 s on 16 vCPUs (AMD EPYC).", "Together these used 20 vCPU-minutes."]}}